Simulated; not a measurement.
{"title": "A matched pair for the selective deposition of Ru: Ru(tmm)(CO)₃, with Et₂S as the inhibitor, on TiN(100) and on SiO₂", "precursor": "Ru(tmm)(CO)₃ [tricarbonyl(trimethylenemethane)ruthenium]", "inhibitor": "Et₂S [diethyl sulfide]", "co-reactant": "H₂ [hydrogen]", "series": ["Selective deposition: each precursor, after Et₂S [diethyl sulfide], on two surfaces. The first is bare TiN(100), and the second is amorphous SiO₂ with 4.1 OH per nm²", "Selective deposition: Ru(tmm)(CO)₃ [tricarbonyl(trimethylenemethane)ruthenium], after each inhibitor, on two surfaces. The first is bare TiN(100), and the second is amorphous SiO₂ with 4.1 OH per nm²"], "method": "Plane-wave PAW DFT, on periodic slabs. Learned potentials quenched any glass and proposed the poses and paths, and r²SCAN+rVV10 refined the lowest, so it gives the structures, bond lengths and charges. The other functionals' energies are single points on those structures, with hybrids only where the slab has a gap. A lower pose or path may exist, and only a few sorts of first reaction were searched. On a layer those were up to three sorts at what is left of the surface, and one attack on the inhibitor.", "known_errors": "Such calculations failed our test of whether they predict a measured selectivity. A kinetic rule, which we fixed beforehand, turned their energies into a call of growth on one surface, on the other, or with no selectivity. It was right for 22 of 50 published cases (44%), where always saying “no selectivity” is right for 25. Of the 25 selective cases it got 6 and had 3 backwards, and it called 9 of the other 25 selective. Where all the functionals agreed it was right for 19 of 38. On 24 further cases it got 11, as does that same guess. This tests the slabs, the energies and that rule together, and says nothing of any one energy's accuracy. The simpler comparisons of rates that are given here weren't tested themselves, and neither they nor the methods' agreement should be read as a forecast of whether or where a film grows. Each surface is one small, ideal patch, which is taken to stay as it is. A rate is that of the most reactive site that was found, however scarce, so a face with few such sites can seem as reactive as one with many. Steps, grain boundaries, dirt, later reactions, the precursor's decomposition in the gas and the growth of nuclei are left out, so a ratio of first steps' rates isn't a film's selectivity. This method's transition states missed our check against measurements: r²SCAN+rVV10 put 18 of 19, mostly of small molecules on silicon and metals, lower against the gas than experiments do, and was off by 0.38 eV on average (76% of their mean size, or 3.7 decades in a rate at 250 °C), and rev-vdW-DF2 by 0.30 eV (59%). A second check judged r²SCAN+rVV10's mean errors by pass marks that we fixed beforehand. Its measurements are mostly of small molecules, and its desorptions mostly of weakly bound ones, near 200 K. The 55 free-energy barriers to desorption from metals were 22% off, mostly too high, which passes, but is no better than guessing one value for all (rev-vdW-DF2 was 30% off, mostly too low, and misses). Without Au and Ag r²SCAN+rVV10's error is 32%, which would miss. The 31 on bare oxides and graphite were 18% off, which passes (rev-vdW-DF2 was 29% off, and misses). The 20 prefactors of desorption were 1.5 decades off, mostly too high, which only just passes, but is no better than guessing one value for all. The 16 free-energy barriers to a first reaction on metals were 26% off, mostly too low, which misses (rev-vdW-DF2 was 26% off, mostly too low, and misses). The 14 free-energy barriers to a layer's decomposition on metals were 51% off, mostly too high, which misses, and is no better than guessing one value for all (rev-vdW-DF2 was 50% off, and misses). The worst was four times too high, in a perfect layer that left its fragments no free site, and 3 more layers gave no value. The 10 chances that a precursor reacts at a collision were 4.2 decades off, too high in 8, which misses, and is no better than guessing one value for all (rev-vdW-DF2 was 4.0 decades off, too high in 8, and misses). About half of those references are our estimates from the dose that saturates a face, whereas the calculation is for its best site. The 12 chances that H₂ or CH₄ reacts at a collision with a metal were 1.6 decades off, too high in 12, which passes (rev-vdW-DF2 was 1.0 decades off, too high in 10, and passes). The 43 full layers' densities were 27% off, which misses. On metals the outcome was right for 42 of 43 molecules that react on heating, and 18 of 27 that leave whole, which misses. Another 5 of its slowest cases hadn't ended. No rate was checked for a precursor of Mo, Ru or Hf, on a native oxide, or for any precursor on a layer. The SiO₂ slab isn't in its lowest form. The values here count from the slab as it was prepared, unless they say otherwise.", "definitions": "Energies are electronic ones, in eV, with no zero-point term. A binding energy, a top and a reaction energy count from the surface and the molecule apart, and are negative where they lie lower. A reaction's top is its highest saddle, or what stands in for one, and its products may lie higher still. Its barrier is that top above the whole molecule's bound state, as it's given. No barrier was searched between that state and the gas or a path's start, so the desorption barrier is taken as the binding's size. A reaction's values are those of the site where its path was followed, and its product may lie lower at another. A table of the fastest reaction's rates takes each method's own fastest at each temperature. But on a layer each reaction's way in from the gas was followed too, and gives the top where it's the harder step. A layer's loss counts from the intact layer, with any co-reactant apart. It's that of one of the better-held molecules, so a weaker one may go sooner, and the last ones later. A method that has no value for it is given r²SCAN+rVV10's in the fates. Those and the uptakes are a freshly dosed layer's, before any co-reactant. A star marks what is bound to the surface, and ·H a molecule or ligand that has taken up a hydrogen.", "rates": {"about": "Rates are by transition-state theory, from each named method's energies on r²SCAN+rVV10's structures, with a value for each temperature. The spread is the range of the methods' logarithms. rev-vdW-DF2 and optB88-vdW are close kin, so their agreement shows little. Gases are ideal, with their translation, rigid rotation, symmetry number and spin. Calculated vibrations are r²SCAN+rVV10's harmonic ones, of the whole molecule and of the surface's light atoms that it engages. A small imaginary one counts as real, and any under 50 cm⁻¹ is raised to that. Estimated vibrations come from a rule of ours, which turns a gas's rigid motions into soft vibrations and is fitted to calculated ones, so their prefactors are only typical ones. On 919 calculated states, most of them outside that fit, it misses the free energy's thermal part by 12% on average (about 13-fold in a rate at 280 °C), and by far more with bulky ligands, so it's shifted to match a like calculated state where there is one. For a bulky precursor that is bonded or reacting on an insulator's layer, that shift instead comes from fits of ours to how tightly its structure is held, made on about 4,000 calculated states. With each face left out in turn, they miss those states' thermal part by 5% on average (about threefold in a rate at 250 °C). They're less sure in the most crowded states, and at a top that is no saddle. On a conductor's layer the same fits are used, and are less sure, since they were made on insulators. They're corrected there by half of their mean miss on the clean face, for that precursor or else for others. Every site is taken to cover 0.2 nm², to match the calculated one, to ignore its neighbours and to trap each molecule that strikes it while it's empty. Desorption follows from that by detailed balance. “At once” marks a constant over kT/h, about 10¹³ s⁻¹, where this theory fails and no spread is given. A reaction's rate is how fast an unreacted site is converted for good, if that were its only reaction. A product can fall back until its by-product leaves, or until a further step uses it up, which is assumed to take a second. Only the time that a site spends unreacted is counted, so a rate can exceed that step's. A layer's group that leaves as a molecule counts as lost only once it's in the gas. An H atom that splits off an arriving molecule on a metal is assumed not to return. The rate includes the wait for a molecule, so it can't exceed the collisions, and methods that all reach that limit may still differ on the barrier. Tunnelling, other conformers and a weakly bound molecule's free gliding are left out, so the spread isn't the whole error. These are single steps on an ideal face, and not rates of growth.", "celsius": [150, 250, 350], "pressures_Pa": {"precursor": 10, "inhibitor": 100, "co-reactant": 100}}, "surfaces": {"TiN(100)": {"is": "bare TiN(100)", "work_function_eV": {"r²SCAN+rVV10": 2.79}}, "SiO₂": {"is": "amorphous SiO₂ with 4.1 OH per nm²", "note": "This is one patch of 1.5 nm² of one glass, whose sites differ from each other and from other patches'. It has strained small rings, and hollows about 5 Å deep.", "its_form_here": "These are the values of another form of the surface, 0.02 eV below the prepared one in r²SCAN+rVV10, to which it relaxed once a molecule was taken off.", "slab's_band_edges_from_the_vacuum_eV": {"r²SCAN+rVV10": {"highest_filled": -7.92, "lowest_empty": -1.73}, "HSE06-D3(BJ)": {"highest_filled": -8.86, "lowest_empty": -1.55}}}}, "precursor_on_the_clean_surfaces": {"TiN(100)": {"whole_molecule": {"held_by": "2 bonds between its C and the face's Ti and 3 bonds between its O and the face's Ti", "shortest_distances_Å": {"its C to the face's Ti": 2.13, "its O to the face's Ti": 2.13}, "its_most_stretched_bond": "C–O, by 8%", "bader_charge_of_the_bound_molecule_e": -1.15, "binding_energy_eV": {"r²SCAN+rVV10": -1.53, "rev-vdW-DF2": -1.04, "optB88-vdW": -1.26, "spread": "0.49 eV (32%)"}, "vibrations": "calculated", "desorption": {"log10_prefactor_per_second_at_250_C": 19.3, "log10_rate_constant_per_second": {"r²SCAN+rVV10": [1.7, 5.1, 7.4], "rev-vdW-DF2": [7.6, 9.9, 11.4], "optB88-vdW": [5.0, 7.8, 9.6], "spread": [5.9, 4.8, 4.0]}}}, "fastest_reaction_by_r²SCAN+rVV10_at_250_C": {"equation": "Ru(tmm)(CO)₃ → Ru(tmm)(CO)₂* + CO*", "doubts": ["Some of these results are doubtful; see the notes after them."], "sort": "scission of its Ru–CO bond", "lengths_at_its_top_Å": {"Ru–C, parting": 2.74}, "bader_charge_of_the_gas's_atoms_at_its_end_e": -1.15, "barrier_eV": {"r²SCAN+rVV10": 0.76, "rev-vdW-DF2": 0.74, "optB88-vdW": 0.69, "spread": "0.07 eV (9%)"}, "top_eV": {"r²SCAN+rVV10": -0.77, "rev-vdW-DF2": -0.3, "optB88-vdW": -0.57, "spread": "0.47 eV (61%)"}, "reaction_energy_eV": {"r²SCAN+rVV10": -1.75, "rev-vdW-DF2": -1.32, "optB88-vdW": -1.57, "spread": "0.43 eV (25%)"}, "vibrations": "calculated", "log10_prefactor_per_second_at_250_C": 13.1, "notes_on_the_results": {"doubts": ["By r²SCAN+rVV10 at 250 °C its product mostly falls back, so its rate rests on the assumed further step, and would be higher if that is quicker, as when its parts move apart on the metal or one of them desorbs.", "Its reaction energy is that of a lower form of the product, to which no way was calculated."]}}, "other_reactions": [{"equation": "Ru(tmm)(CO)₃ → RuC₇H₆O₃*, with new covalent bonds", "r²SCAN+rVV10": {"reaction_energy_eV": -1.32}, "notes_on_the_results": {"doubts": ["At 250 °C its product mostly falls back."]}}, {"equation": "Ru(tmm)(CO)₃ → C₇H₅O₃Ru* + H*, by C–H scission, with the H going to the face's N", "r²SCAN+rVV10": {"top_eV": 0.39, "reaction_energy_eV": 0.11}, "notes_on_the_results": {"doubts": ["At 250 °C its product mostly falls back."]}}]}, "SiO₂": {"cell": "1.45 nm², 101 atoms before the gas, 1×1 k-points and 540 eV", "whole_molecule": {"held_by": "1 hydrogen bond between its O and the face's H", "shortest_distances_Å": {"its O to the face's H": 2.04}, "bader_charge_of_the_bound_molecule_e": 0.04, "binding_energy_eV": {"r²SCAN+rVV10": -0.86, "rev-vdW-DF2": -0.73, "optB88-vdW": -1.06, "HSE06-D3(BJ)": -0.93, "ωB97M-V": -0.89, "spread": "0.33 eV (38%)"}, "vibrations": "calculated", "desorption": {"log10_prefactor_per_second_at_250_C": 17.6, "log10_rate_constant_per_second": {"r²SCAN+rVV10": [8.8, 10.5, 11.6], "rev-vdW-DF2": [10.3, 11.7, 12.7], "optB88-vdW": [6.3, 8.5, 9.9], "HSE06-D3(BJ)": [7.9, 9.8, 11.0], "ωB97M-V": [8.4, 10.2, 11.4], "spread": [4.0, 3.2, 2.8]}}}, "fastest_reaction_by_r²SCAN+rVV10_at_250_C": {"equation": "O–H* + Ru(tmm)(CO)₃ → O–Ru(CO)₃(tmm·H)*", "doubts": ["Some of these results are doubtful; see the notes after them."], "sort": "addition of the face's O–H to its tmm ligand and its Ru", "lengths_at_its_top_Å": {"O–H, parting": 1.51, "H–C, forming": 1.3, "Ru–O, forming": 3.41}, "bader_charge_of_the_gas's_atoms_at_its_end_e": 0.73, "barrier_eV": {"r²SCAN+rVV10": 1.03, "rev-vdW-DF2": 0.96, "optB88-vdW": 0.96, "HSE06-D3(BJ)": 1.05, "ωB97M-V": 1.02, "spread": "0.09 eV (9%)"}, "top_eV": {"r²SCAN+rVV10": 0.17, "rev-vdW-DF2": 0.24, "optB88-vdW": -0.1, "HSE06-D3(BJ)": 0.12, "ωB97M-V": 0.13, "spread": "0.34 eV (200%)"}, "reaction_energy_eV": {"r²SCAN+rVV10": -1.23, "rev-vdW-DF2": -1.05, "optB88-vdW": -1.39, "HSE06-D3(BJ)": -1.19, "ωB97M-V": -1.33, "spread": "0.34 eV (28%)"}, "vibrations": "calculated", "log10_prefactor_per_second_at_250_C": 12.0, "notes_on_the_results": {"doubts": ["By r²SCAN+rVV10 at 250 °C its product mostly falls back, so its rate rests on the assumed further step, and would be higher if that is quicker.", "Its reaction energy is that of a lower form of the product, to which no way was calculated."]}}, "other_reactions": [{"equation": "Ru(tmm)(CO)₃ → Ru(tmm)(CO)₂* + CO", "doubts": ["Some of these results are doubtful; see the notes after them."], "r²SCAN+rVV10": {"reaction_energy_with_the_by_product_in_the_gas_eV": 0.93}, "notes_on_the_results": {"doubts": ["Its saddle is very loose, or another motion's."]}}]}}, "inhibitor_on_the_clean_surfaces": {"TiN(100)": {"whole_molecule": {"held_by": "1 bond between its S and the face's Ti", "shortest_distances_Å": {"its S to the face's Ti": 2.68}, "bader_charge_of_the_bound_molecule_e": -0.03, "binding_energy_eV": {"r²SCAN+rVV10": -1.07, "rev-vdW-DF2": -0.94, "optB88-vdW": -1.06, "spread": "0.13 eV (12%)"}, "vibrations": "calculated", "desorption": {"log10_prefactor_per_second_at_250_C": 16.8, "log10_rate_constant_per_second": {"r²SCAN+rVV10": [5.2, 7.4, 8.9], "rev-vdW-DF2": [6.7, 8.7, 9.9], "optB88-vdW": [5.3, 7.5, 9.0], "spread": [1.5, 1.3, 1.0]}}}, "fastest_reaction_by_r²SCAN+rVV10_at_250_C": {"equation": "Et₂S → C₂H₅S* + C₂H₅*", "doubts": ["Some of these results are doubtful; see the notes after them."], "sort": "scission of its C–S bond", "lengths_at_its_top_Å": {"C–S, parting": 2.55}, "bader_charge_of_the_gas's_atoms_at_its_end_e": -1.12, "barrier_eV": {"r²SCAN+rVV10": 1.08, "rev-vdW-DF2": 1.16, "optB88-vdW": 1.1, "spread": "0.08 eV (7%)"}, "top_eV": {"r²SCAN+rVV10": 0.01, "rev-vdW-DF2": 0.22, "optB88-vdW": 0.04, "spread": "0.21 eV"}, "reaction_energy_eV": {"r²SCAN+rVV10": -1.66, "rev-vdW-DF2": -1.25, "optB88-vdW": -1.5, "spread": "0.41 eV (25%)"}, "vibrations": "calculated", "log10_prefactor_per_second_at_250_C": 14.3, "notes_on_the_results": {"doubts": ["Its reaction energy is that of a lower form of the product, to which no way was calculated."]}}, "log10_rate_of_the_fastest_reaction_per_site_per_second": {"r²SCAN+rVV10": [2.0, 2.5, 1.9], "rev-vdW-DF2": [-0.1, 0.2, -1.4], "optB88-vdW": [1.8, 2.2, 0.6], "spread": [2.1, 2.3, 3.3]}, "other_reactions": [{"equation": "Et₂S → C₄H₉S* + H*, by C–H scission, with the H going to the face's N", "r²SCAN+rVV10": {"reaction_energy_eV": 0.0}, "notes_on_the_results": {"doubts": ["At 250 °C its product mostly falls back."]}}, {"equation": "Et₂S → C₄H₉S* + H*, by C–H scission, on the face's metal atoms", "r²SCAN+rVV10": {"top_eV": 0.57, "reaction_energy_eV": -0.63}}]}, "SiO₂": {"cell": "1.45 nm², 101 atoms before the gas, 1×1 k-points and 540 eV", "whole_molecule": {"held_by": "2 hydrogen bonds between its S and the face's H", "shortest_distances_Å": {"its S to the face's H": 2.28}, "bader_charge_of_the_bound_molecule_e": 0.1, "binding_energy_eV": {"r²SCAN+rVV10": -0.97, "rev-vdW-DF2": -0.97, "optB88-vdW": -1.18, "HSE06-D3(BJ)": -1.1, "ωB97M-V": -0.96, "spread": "0.22 eV (23%)"}, "vibrations": "calculated", "desorption": {"log10_prefactor_per_second_at_250_C": 16.0, "log10_rate_constant_per_second": {"r²SCAN+rVV10": [5.8, 7.8, 9.1], "rev-vdW-DF2": [5.9, 7.8, 9.1], "optB88-vdW": [3.4, 5.9, 7.5], "HSE06-D3(BJ)": [4.4, 6.6, 8.1], "ωB97M-V": [6.0, 7.9, 9.2], "spread": [2.6, 2.0, 1.7]}}}, "reactions": "None was found, of the sorts that are searched."}}, "inhibitor_layers": {"TiN(100)": {"form": "a layer of C₂H₅S and C₂H₅ from Et₂S, held by S–Ti bonds (Et₂S → C₂H₅S* + C₂H₅*)", "doubts": ["Some of these results are doubtful; see the notes after them."], "molecules_in_the_cell": 4, "molecules_per_nm2": 2.2, "height_Å": 4.5, "bonds_to_the_face_of_its_largest_fragment": {"S–Ti": {"for_each_molecule": 1.5, "mean_Å": 2.55}}, "share_of_the_face_hidden_from_above": 0.86, "widest_opening_from_above_Å": 1.8, "widest_opening_with_one_missing_Å": 4.2, "energy_of_adding_the_first_eV": {"r²SCAN+rVV10": -1.61, "rev-vdW-DF2": -1.19, "optB88-vdW": -1.43, "spread": "0.42 eV (26%)"}, "loss_by_heat": {"equation": "C₂H₅S* → C₂H₅* + S*", "doubts": ["Some of these results are doubtful; see the notes after them."], "top_eV": {"r²SCAN+rVV10": 1.59, "rev-vdW-DF2": 1.7, "optB88-vdW": 1.6, "spread": "0.11 eV (7%)"}, "reaction_energy_eV": {"r²SCAN+rVV10": 0.56, "rev-vdW-DF2": 0.79, "optB88-vdW": 0.66, "spread": "0.23 eV (41%)"}, "vibrations": "calculated and estimated", "log10_rate_of_crossing_its_top_per_molecule_per_second": {"r²SCAN+rVV10": [-5.0, -1.5, 1.0], "rev-vdW-DF2": [-6.3, -2.5, 0.1], "optB88-vdW": [-5.2, -1.6, 0.8], "spread": [1.3, 1.0, 0.9]}, "notes_on_the_results": {"doubts": ["By r²SCAN+rVV10 at 250 °C its product mostly falls back, so its rate of crossing is an upper limit on its decomposing by this path.", "In C₂H₅S* → C₂H₅* + S* nothing was followed to the gas. Its products lie where the path ended, which may be far above their lowest places. So the molecule may decompose nearly as fast as it crosses that top."]}}, "loss_by_H₂": {"equation": "C₂H₅S* + H₂ → C₂H₆S + H*", "top_eV": {"r²SCAN+rVV10": 0.43, "rev-vdW-DF2": 0.48, "optB88-vdW": 0.51, "spread": "0.08 eV (19%)"}, "note": "In r²SCAN+rVV10 its top is crossed far faster than this, and the rate is set by the escape of what leaves.", "reaction_energy_with_the_by_product_adsorbed_eV": {"r²SCAN+rVV10": 0.4, "rev-vdW-DF2": 0.49, "optB88-vdW": 0.48, "spread": "0.09 eV (22%)"}, "reaction_energy_with_the_by_product_in_the_gas_eV": {"r²SCAN+rVV10": 1.62, "rev-vdW-DF2": 1.6, "optB88-vdW": 1.73, "spread": "0.13 eV (8%)"}, "vibrations": "calculated", "log10_rate_per_molecule_per_second": {"r²SCAN+rVV10": [-10.7, -7.1, -4.7], "rev-vdW-DF2": [-10.4, -6.9, -4.5], "optB88-vdW": [-12.0, -8.2, -5.6], "spread": [1.6, 1.3, 1.1]}}, "notes_on_the_results": {"doubts": ["The program warned of the cell with 5 molecules (density in vacuum)."]}}, "SiO₂": {"no_layer": "No layer was built, since by r²SCAN+rVV10 the whole molecule leaves within a second even at 100 °C, and no reaction that was found would leave a lasting product within an hour at 1 kPa and up to 400 °C."}}, "precursor_on_a_full_layer": {"TiN(100)": {"note": "These take the layer as given, though r²SCAN+rVV10 doesn't show it to stay at 350 °C.", "not_searched": ["The clean face's reaction Ru(tmm)(CO)₃ → C₇H₅O₃Ru* + H*, by C–H scission, with the H going to the face's N wasn't searched here.", "The clean face's reaction Ru(tmm)(CO)₃ → RuC₇H₆O₃*, with new covalent bonds wasn't searched here."], "whole_molecule": {"held_by": "bonding of its O to the face's Ti", "shortest_distances_Å": {"its O to the face's Ti": 2.27}, "height_of_its_Ru_above_the_undisturbed_layer's_highest_heavy_atom_Å": 0.9, "bader_charge_of_the_bound_molecule_e": -0.05, "binding_energy_eV": {"r²SCAN+rVV10": -0.92, "rev-vdW-DF2": -0.78, "optB88-vdW": -1.04, "spread": "0.26 eV (28%)"}, "vibrations": "estimated", "desorption": {"log10_prefactor_per_second_at_250_C": 17.6, "log10_rate_constant_per_second": {"r²SCAN+rVV10": [7.5, 9.5, 10.8], "rev-vdW-DF2": [9.1, 10.7, 11.8], "optB88-vdW": [6.0, 8.2, 9.7], "spread": [3.1, 2.5, 2.1]}}}, "log10_rate_of_the_fastest_reaction_per_site_per_second": {"r²SCAN+rVV10": [-12.8, -10.8, -9.4], "rev-vdW-DF2": [-14.6, -12.2, -10.6], "optB88-vdW": [-10.4, -8.9, -7.7], "spread": [4.2, 3.3, 2.9]}, "other_reactions": [{"equation": "Ru(tmm)(CO)₃ → Ru(tmm)(CO)₂* + CO*", "doubts": ["Its way in between the inhibitors wasn't followed all the way from the gas, and may have a higher point.", "Some of these results are doubtful; see the notes after them."], "notes_on_the_results": {"doubts": ["At 250 °C its product mostly falls back.", "Its saddle wasn't followed down to the reactants and the products.", "Other bonds changed too, or an inhibitor was pushed up, and the energies include that."]}}]}}, "comparison": {"about": "These are calculated steps on ideal slabs, and no forecast of whether or where a film grows, even where the methods agree. A rule that we built on such steps called 22 of 50 published cases of selective deposition rightly (44%), where always saying “no selectivity” gets 25. What follows comes from the same states as the rates above. The precursor's uptake is how often an empty site gains it for at least a second. Where the bound molecule stays that long, every collision is assumed to count, less any that a calculated saddle before that state turns back. Otherwise it's the collisions times the chance of its likeliest reaction that leaves its central atom there. It has a range where a product can fall back or carry that atom off, or where the whole molecule, if it ignored its neighbours, would fill most sites but leaves within a second, as the further step that uses that state up takes a second or no time. Where r²SCAN+rVV10 has a by-product leave within that second, its calculated exit is the further step, and gives no range. By our own criterion the inhibitor stays where a lone molecule takes the layer's form within 100 s at 100 Pa, and then can't return to the gas within a second. A form that loses an H to a metal, or an acidic one to a bare metallic nitride's N or a metal's adsorbed O (whose hop to the metal is assumed), stays instead unless it's over 0.2 eV uphill in free energy, with that H adsorbed or gone as H₂ at 0.1 Pa, and always where we lack the H's energy. The layer is then taken to be complete, unless heat removes one of its molecules, or takes one over the top of a scission on a metal (other than a β hydrogen's), within a second, which may only thin it, and the precursor then has no rate. Nor has it where a form that wouldn't last crosses such a top, or loses one of two fragments other than H, sooner than it returns to the gas. Otherwise, where no form stays the surface is taken to be clean, though a few molecules may still break there, and where only another form does, whose layer wasn't calculated, the precursor has no rate. A layer is full by our own cut-off on what a further molecule gains, and a missing molecule's site is as it was before the inhibitor came. Further bonds, cross-links and reactions of a molecule's leftover ligands are left out, and only a few sorts of loss were searched. A form that has given off a by-product is assumed not to return, though on a hydroxylated oxide it might, by taking a neighbouring OH's proton.", "the_inhibitor's_fate": {"TiN(100)": {"r²SCAN+rVV10": ["stays", "stays", "stays in another form"], "rev-vdW-DF2": ["stays", "stays but may not fill its layer", "doesn't stay but may leave fragments"], "optB88-vdW": ["stays", "stays", "stays in another form"]}, "SiO₂": {"r²SCAN+rVV10": ["doesn't stay", "doesn't stay", "doesn't stay"], "rev-vdW-DF2": ["doesn't stay", "doesn't stay", "doesn't stay"], "optB88-vdW": ["doesn't stay", "doesn't stay", "doesn't stay"], "HSE06-D3(BJ)": ["doesn't stay", "doesn't stay", "doesn't stay"], "ωB97M-V": ["doesn't stay", "doesn't stay", "doesn't stay"]}}, "log10_of_the_precursor's_uptake_on_TiN(100)_over_that_on_SiO₂": {"without the inhibitor": {"r²SCAN+rVV10": [7.6, "6.8 to 8.0", "3.2 to 9.5"], "rev-vdW-DF2": ["5.3 to 7.1", "2.6 to 7.3", "0.3 to 8.0"], "optB88-vdW": [4.2, "1.8 to 5.7", "-0.4 to 6.8"], "spread": [3.4, 5.0, 3.6]}}, "at_250_C": {"the inhibitor": "By r²SCAN+rVV10, on TiN(100) the inhibitor stays, and on SiO₂ it doesn't stay. On TiN(100) heat breaks up a better-held molecule of the layer in very roughly 10^1 s (C₂H₅S* → C₂H₅* + S*, +0.6 eV), though its fragments may rejoin. What that leaves can differ from the calculated gap.", "without the inhibitor": "By r²SCAN+rVV10, on TiN(100) the precursor is taken up by reacting (Ru(tmm)(CO)₃ → Ru(tmm)(CO)₂* + CO*), at about 10^3 s⁻¹, or at about 10^4 s⁻¹ if the product of another path (Ru(tmm)(CO)₃ → RuC₇H₆O₃*, with new covalent bonds), which can fall back, is used up at once. On SiO₂ the precursor is taken up by reacting (O–H* + Ru(tmm)(CO)₃ → O–Ru(CO)₃(tmm·H)*), at about 10^-4 s⁻¹. Its calculated uptake is at least tenfold faster on TiN(100) by all 3 methods."}}, "run_times": {"about": "Measured hours of all the calculations that this pair draws on, most of which other records share. A card is a GPU.", "programs": ["dft", "dft", "PET-MAD-S 1.6.0", "dft-python", "simple-dftd3 1.7"], "r²SCAN+rVV10": {"core_hours": 2427.46}, "rev-vdW-DF2": {"core_hours": 176.32}, "optB88-vdW": {"core_hours": 221.88}, "HSE06-D3(BJ)": {"core_hours": 1.38, "card_hours": 0.05}, "ωB97M-V": {"core_hours": 4.95, "card_hours": 0.12}, "searches, and other runs": {"core_hours": 802.24, "card_hours": 0.21}}}